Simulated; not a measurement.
{"formula": "Ca6AsP2Br3", "space_group": "C2/m", "property": "band gap", "method": {"name": "HSE06, without phonons or spin–orbit coupling, but for the values that name the coupling", "program": "dft", "known_error": "In our tests on 150 semiconductors to which it gave 1 to 4 eV, HSE06 missed the measured gap by 0.3 eV on average, and was up to about 1 eV too narrow in ionic ones."}, "notes": ["Coordinates of k are in the reciprocal axes of the conventional cell."], "structure": {"cell": {"a": 7.335, "b": 12.704, "c": 7.38, "beta": 109.33}, "sites": [["Ca", "4i", 0.2694, 0, 0.793], ["Ca", "8j", 0.2381, 0.1692, 0.2068], ["As", "2a", 0, 0, 0], ["P", "4g", 0, 0.3334, 0], ["Br", "2d", 0, 0.5, 0.5], ["Br", "4h", 0, 0.1673, 0.5]], "relaxed_in": "r²SCAN+rVV10", "starting_structure": "a calculated one from the Alexandria database"}, "values": {"band_gap_eV": 2.24, "gap_type": "indirect", "valence_top_at": "Γ", "conduction_bottom_at": "zone-boundary point k = (0.5, 0.5, −0.5)", "least_direct_gap_eV": 2.53, "least_direct_gap_at": "Γ", "band_gap_with_spin_orbit_eV": 2.2}, "ground_state": {"method": "r²SCAN+rVV10", "program": "dft", "energy_above_hull_meV_per_atom": 4, "band_gap_eV": 1.78, "magnetic_order": "none"}, "notes_on_the_results": {"notes": ["The gap with spin–orbit coupling is HSE06's, less the 0.04 eV that the coupling takes from the gap in r²SCAN on this structure."]}, "run_times": {"this_property": ["HSE06 single point with band energies (12 atoms, 3×3×3 k-mesh, bands at 6 k-points): 27 s on 16 vCPUs (Intel Xeon).", "r²SCAN single point, 2 runs (12 atoms): 11 s (3×3×3 k-mesh) and 25 s (5×5×5 k-mesh) on 4 vCPUs (Intel Xeon).", "r²SCAN single point with band energies (12 atoms, 3×3×3 k-mesh, bands at 79 k-points): 13 s on 16 vCPUs (Intel Xeon).", "r²SCAN single point with band energies (12 atoms, 3×3×3 k-mesh, bands at 47 k-points): 18 s on 4 vCPUs (Intel Xeon).", "r²SCAN+SOC single point with band energies (12 atoms, 3×3×3 k-mesh, with a search for the band edges over many further k-points): 12 s on 16 vCPUs (Intel Xeon).", "Together these used 17 vCPU-minutes.", "Of these, the runs added for a study of the band edges with spin–orbit coupling (methods run: r²SCAN, r²SCAN+SOC) used 10 vCPU-minutes.", "A calculation may also rest on runs that weren't added for it."]}}